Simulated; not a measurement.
{"formula": "Cs2Sc2TeSe3", "space_group": "P3m1", "property": "band gap", "method": {"name": "HSE06, without phonons or spin–orbit coupling, but for the values that name the coupling", "program": "dft", "known_error": "In our tests on 150 semiconductors to which it gave 1 to 4 eV, HSE06 missed the measured gap by 0.3 eV on average, and was up to about 1 eV too narrow in ionic ones."}, "notes": ["The change that spin–orbit coupling makes to the gap is from HSE06 made self-consistent with it.", "In our tests on 16 gaps under 4 eV, HSE06 with the coupling was 0.2 eV narrower than measured on average, and it can be 1 eV narrower in an ionic crystal."], "structure": {"cell": {"a": 4.083, "c": 16.743}, "sites": [["Cs", "1a", 0, 0, 0], ["Cs", "1b", "1/3", "2/3", 0.4861], ["Sc", "1c", "2/3", "1/3", 0.2433], ["Sc", "1c", "2/3", "1/3", 0.7586], ["Te", "1a", 0, 0, 0.6562], ["Se", "1a", 0, 0, 0.3295], ["Se", "1b", "1/3", "2/3", 0.1574], ["Se", "1b", "1/3", "2/3", 0.8431]], "relaxed_in": "r²SCAN+rVV10", "starting_structure": "a calculated one from the Open Quantum Materials Database"}, "values": {"band_gap_eV": 1.36, "gap_type": "indirect", "valence_top_at": "Γ", "conduction_bottom_at": "M", "least_direct_gap_eV": 2.08, "least_direct_gap_at": "Γ", "band_gap_with_spin_orbit_eV": 1.09, "least_direct_gap_with_spin_orbit_eV": 1.81}, "ground_state": {"method": "r²SCAN+rVV10", "program": "dft", "energy_above_hull_meV_per_atom": 12, "band_gap_eV": 0.89, "band_gap_with_spin_orbit_eV": 0.64, "magnetic_order": "none"}, "run_times": {"this_property": ["HSE06 single point with band energies (8 atoms, 98 k-points, bands at 2 k-points): 78 s on 16 vCPUs (Intel Xeon).", "HSE06 single point (8 atoms, 16 k-points): 8 s on 16 vCPUs (Intel Xeon).", "HSE06+SOC single point (8 atoms, 16 k-points): 89 s on 16 vCPUs (Intel Xeon).", "Together these used 47 vCPU-minutes."]}}